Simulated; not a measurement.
{"formula": "Y3ScC2Se2", "space_group": "P3m1", "property": "orbital make-up of the electronic states", "method": {"name": "r²SCAN, with Löwdin's projections of the states", "program": "our DFT code", "known_error": "In our tests on 61 crystals, our DFT code and VASP agreed within 0.05 eV on a centre and 1 point on a share nine times in ten, but another choice of orbitals often changes a share by 10 to 60% of itself, and typically moves a centre by 0.1 eV, or by 0.3 for an early metal's d and 0.7 for a metal's p."}, "notes": ["Our DFT code projects the states on free atoms' orbitals, made orthogonal by Löwdin's method, and our own script averages over energy, so counts and shares are approximate.", "A shell's centre is the mean energy of the middle 80% of its filled states, over all its element's atoms, and its marks are the means around their 10% and 90% points. Its count includes its share of the bonds, so a formally empty shell has one too.", "Energies are from the valence-band top, and states are counted down to −17 eV. A shell may have gaps between its marks, so its centre is a mean and needn't be a level. Weight in a distant band can pull a mark far out, and the centre too.", "The shares of the highest filled and the lowest empty state are means over any states that are degenerate with them. Those within 0.3 eV can differ, since a flatter band nearby can outweigh that state.", "The rest of the states lies in shells that aren't named, such as most elements' outer s, or in no orbital, as between the atoms. Most metals' empty p shells aren't projected on, so their neighbours' counts and shares take in part of that weight.", "The d shells of Y and Sc are wide enough to take in part of the neighbours' states, so their weight in the filled states can be too high.", "These states are calculated without spin–orbit coupling, which would split Se 4p."], "caution": "The crystal's structure or ground state is in some doubt; see the notes after the results.", "structure": {"cell": {"a": 3.705, "c": 13.01}, "sites": [["Y", "1a", 0, 0, 0], ["Y", "1a", 0, 0, 0.3073], ["Y", "1b", "1/3", "2/3", 0.5132], ["Sc", "1b", "1/3", "2/3", 0.8064], ["C", "1c", "2/3", "1/3", 0.4105], ["C", "1c", "2/3", "1/3", 0.8985], ["Se", "1a", 0, 0, 0.668], ["Se", "1b", "1/3", "2/3", 0.154]], "relaxed_in": "r²SCAN", "starting_structure": "a calculated one from the Open Quantum Materials Database"}, "values": {"filled_shells": {"Y 4d": {"electrons_per_atom": 1.9, "centre_eV": null, "lower_mark_eV": null, "upper_mark_eV": -0.9}, "Sc 3d": {"electrons_per_atom": 1.6, "centre_eV": -2.28, "lower_mark_eV": null, "upper_mark_eV": -1.0}, "C 2p": {"electrons_per_atom": 3.5, "centre_eV": -1.33, "lower_mark_eV": -2.3, "upper_mark_eV": -0.8}, "Se 4p": {"electrons_per_atom": 4.7, "centre_eV": -3.29, "lower_mark_eV": -4.5, "upper_mark_eV": -1.6}}, "shares_within_0.3_eV_of_the_valence_band_top_percent": {"C 2p": 42, "Se 4p": 41, "Y 4d": 12, "Sc 3d": 4, "the rest": 2}, "shares_within_0.3_eV_of_the_conduction_band_bottom_percent": {"Y 4d": 70, "Sc 3d": 21, "C 2p": 3, "Se 4p": 2, "the rest": 3}, "shares_of_the_highest_filled_state_percent": {"Se 4p": 48, "C 2p": 42, "Y 4d": 6, "Sc 3d": 2, "the rest": 2}, "shares_of_the_lowest_empty_state_percent": {"Y 4d": 72, "Sc 3d": 24, "the rest": 4}}, "ground_state": {"method": "r²SCAN", "program": "our DFT code", "energy_above_hull_meV_per_atom": 32, "magnetic_order": "none"}, "notes_on_the_results": {"notes": ["Part of Y 4d lies far down, among the s bands, which pull its lower mark down to −9.6 eV, and can pull its centre too, which comes out at −2.84 eV, so neither is given as a value.", "Part of Sc 3d lies far down, among the s bands, which pull its lower mark down to −7.5 eV, so that isn't given as a value.", "The remaining notes are on the crystal's structure and ground state.", "In r²SCAN, a gap as narrow as this crystal's is often half the real one, or less."]}, "run_times": {"this_property": ["Our DFT code, r²SCAN single point with density of states (8 atoms, 243 k-points, 1,445-point k-mesh for the density of states): 15 s on 16 vCPUs (AMD EPYC)."]}}